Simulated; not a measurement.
{"formula": "MgCu3Al2", "space_group": "P4/mmm", "property": "Bader charges", "method": {"name": "r²SCAN, with Bader's analysis of the density", "program": "our DFT code", "known_error": "In our tests on over 100 crystals, our DFT code's and VASP's mean charges of an element differed by 0.01 e in the median, and by about 0.3 e at most, in perchlorates, where our DFT code's match a calculation with all the electrons."}, "notes": ["Sites are numbered by element in the order of the structure's list, and are given only where an element's atoms differ by 0.05 e or more.", "A Bader charge is not an oxidation state: in a salt it's usually smaller, and in an alloy it also counts how the atoms share the space.", "Our own script averages the atoms' charges, and gives any maximum of the density on a bond between two like atoms of a non-metal or metalloid to those atoms.", "Electrons between the atoms, as in an electride, count as an atom's unless the density has a maximum there."], "structure": {"cell": {"a": 3.001, "c": 9.07}, "sites": [["Mg", "1a", 0, 0, 0], ["Cu", "1d", 0.5, 0.5, 0.5], ["Cu", "2h", 0.5, 0.5, 0.189], ["Al", "2g", 0, 0, 0.3379]], "relaxed_in": "r²SCAN", "starting_structure": "a calculated one from the Alexandria database"}, "values": {"mean_charges_e": {"Mg": 1.57, "Cu": -1.51, "Al": 1.47}, "charges_of_unlike_sites_e": {"Cu1": -1.33, "Cu2": -1.6}, "mean_basin_volumes_Å3": {"Mg": 5.7, "Cu": 19.9, "Al": 8.1}}, "ground_state": {"method": "r²SCAN", "program": "our DFT code", "energy_above_hull_meV_per_atom": 65, "magnetic_order": "none"}, "run_times": {"this_property": ["Our DFT code, r²SCAN single point with Bader charges (6 atoms, 1,152 k-points): 21 s on 4 vCPUs (AMD EPYC)."]}}